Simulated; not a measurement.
{"formula": "Na2NiCoF6", "space_group": "P2_1/c", "property": "effective masses", "method": {"name": "r²SCAN+U without spin–orbit coupling or phonons, as the bare bands' conductivity masses, averaged over each edge's carriers at 300 K", "program": "The DFT code and BoltzTraP2 26.3.1"}, "notes": ["A carrier's mass is the harmonic mean over directions.", "The distance to the next band is the least at one k-point, among the states within 0.1 eV of the edge.", "A density-of-states mass is that of one band with both spins which would hold as many carriers.", "The moments are held in their order, which a real crystal may have lost at 300 K. Another order, even of nearly the same energy, can halve or double a heavy mass.", "Values are capped at 50 mₑ. A heavier mass is only rough, and the interpolation's noise can make it far too light.", "These masses can depend strongly on the U, and with the same U two codes differed by a quarter in one of our tests. Real carriers in such a crystal may hop as small polarons, which are left out.", "Coordinates of k are in the reciprocal axes of the conventional cell.", "The remaining notes are on the crystal's structure and ground state.", "In our tests on five chlorides and bromides, the gap in r²SCAN with a U was up to 1.5 eV too narrow. We have tested no fluoride, whose gap may be several eV too narrow.", "r²SCAN+U can choose the wrong magnetic order, or give one to a crystal that really has none."], "caution": "Some of these results are doubtful; see the notes after them.", "values": {"electron_mass_mₑ": "over 50", "electron_masses_by_direction_mₑ": {"at 11° from the normal to the ab plane": "over 50", "along b": "over 50", "at 11° from a": "over 50"}, "electron_density_of_states_mass_mₑ": 35, "effective_density_of_conduction_states_at_300_K_per_cm3": 5.2e+21, "conduction_bottom_at": "zone-boundary point k = (0.5, 0, −1)", "distance_to_the_next_conduction_band_of_its_spin_eV": 0.0, "distance_to_the_conduction_bottom_of_the_other_spin_eV": 0.27, "hole_mass_mₑ": 12, "hole_masses_by_direction_mₑ": {"at 2° from the normal to the ab plane": 9.6, "at 2° from a": 14, "along b": 15}, "hole_density_of_states_mass_mₑ": 9.7, "effective_density_of_valence_states_at_300_K_per_cm3": 7.5e+20, "valence_top_at": "Γ", "distance_to_the_next_valence_band_of_its_spin_eV": 0.0, "distance_to_the_valence_top_of_the_other_spin_eV": 0.81}, "structure": {"cell": {"a": 5.364, "b": 5.567, "c": 9.412, "beta": 125.06}, "sites": [["Na", "4e", 0.2653, 0.0608, 0.7472], ["Ni", "2a", 0, 0, 0], ["Co", "2d", 0.5, 0, 0.5], ["F", "4e", 0.1381, 0.0378, 0.2477], ["F", "4e", 0.2478, 0.7002, 0.0559], ["F", "4e", 0.3606, 0.1977, 0.0584]], "relaxed_in": "r²SCAN+U (U = 2.4 eV on Ni and 2.3 eV on Co)", "starting_structure": "a calculated one from the Alexandria database"}, "ground_state": {"method": "r²SCAN+U", "program": "dft", "energy_above_hull_meV_per_atom": 3, "magnetic_order": "ferrimagnetic"}, "notes_on_the_results": {"notes": ["Electrons, whose edge lies at the zone-boundary point k = (0.5, 0, −1): 470 mₑ at 11° from the normal to the ab plane, 830 along b and 930 at 11° from a, with a harmonic mean of 680. Their density-of-states mass, that of one band with both spins which would hold as many carriers as all their valleys do, is 35.2 mₑ. At the edge's own wavevector, the next band of its spin lies 0.01 eV higher. Among the states within 0.1 eV of the edge, that vertical distance falls to zero. The other spin's edge lies about 0.27 eV higher."], "on_the_method": {"known_error": "We have no test on magnets or on bands as narrow as its electrons' and holes', whose masses depend strongly on the functional and the U, and whose real carriers often hop as small polarons."}}, "run_times": {"this_property": ["r²SCAN+U single point with band energies, 4 runs (20 atoms, 180 k-points, spin-polarised): from 40 s (bands at 302 k-points) to 88 s (bands at 320 k-points) on 16 vCPUs (Intel Xeon), summing to 4.4 min.", "BoltzTraP2, band interpolation and Boltzmann transport (20 atoms, 10 bands, 336 irreducible k-points): 5 s on 4 vCPUs (AMD EPYC).", "Together these used 70 vCPU-minutes."]}}